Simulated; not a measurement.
{"formula": "AgCdInSe3", "space_group": "Cm", "property": "point defect", "of": {"defect": "Se vacancy", "site": ["Se", "2a", 0.4988, 0, 0.2459]}, "method": {"name": "DD-RSH-CAM supercell at one k-point, with the atoms held where r²SCAN+rVV10 left them after a search in PBEsol, and corrected for its size", "program": "VASP 6.6.1, with our DFT code for the band gap and the permittivities, and pydefect 0.10.1 for the correction", "known_error": "Seven anion vacancies' levels were 0.2 eV from measured ones on average."}, "notes": ["Those differ slightly, which adds to the error of any difference between the runs, and can by itself fail a check.", "Only the nearest neighbours are listed, so longer bonds may be left out.", "The remaining notes are on the crystal's structure and ground state.", "r²SCAN+rVV10 puts Cu's and Ag's filled d levels too high, so such a compound's gap is typically 0.6 to 1.1 eV too narrow, and can close."], "caution": "Some of these results are doubtful; see the notes after them.", "values": {"host_band_gap_eV": 1.1, "stable_charges": [2, 0], "transition_levels": [{"charges": "+2/0", "above_valence_band_eV": 0.5, "below_conduction_band_eV": 0.6}]}, "structure": {"cell": {"a": 14.222, "b": 4.262, "c": 6.125, "beta": 115.62}, "sites": [["Ag", "2a", 0, 0, 0], ["Cd", "2a", 0.3344, 0, 0.3319], ["In", "2a", 0.6626, 0, 0.6458], ["Se", "2a", 0.1652, 0, 0.9042], ["Se", "2a", 0.4988, 0, 0.2459], ["Se", "2a", 0.831, 0, 0.5826]], "relaxed_in": "r²SCAN+rVV10", "starting_structure": "a calculated one, made by putting other elements into a structure from the Materials Project or the Crystallography Open Database and relaxing it with the learned potential PET-OMat"}, "ground_state": {"method": "r²SCAN+rVV10", "program": "our DFT code", "energy_above_hull_meV_per_atom": 14, "magnetic_order": "none"}, "notes_on_the_results": {"notes": ["Charges from +2 to −2 were calculated, in a supercell of 48 atoms whose images lie 10.5 Å apart. There, at one mean-value k-point, away from Γ, VASP relaxed 15 defect structures with PBEsol, and then, with r²SCAN+rVV10, the best at each charge that the defect held. A relaxation stops, often at its first step in the second functional, once it is predicted to gain under 4 meV more in the first or 8 meV in the second, and that gain is counted. One that runs out of steps may have up to 50 meV left. The size correction (after Kumagai and Oba) uses a static permittivity of 10.0 to 11.1 by axis, from our DFT code's perturbation theory with r²SCAN. That functional gives this crystal a direct gap of only 0.22 eV, so the permittivity is a rough one, from a coarse k-mesh that avoids the points of high symmetry. Of three sites it is on the one that is lowest at a charge of +2, by 0.19 and 0.40 eV in PBEsol. Its other charges were started only there, and on another site its levels may differ.", "VASP then ran DD-RSH-CAM on five of the defect's structures and on the perfect cell, with the atoms held. Those are the states that were stable in r²SCAN or might become so, and the hybrid hasn't tested any other charge. The valence-band top is the perfect cell's highest level, moved by r²SCAN's step from its k-point to the true top, and the gap of 1.1 eV is DD-RSH-CAM's by our DFT code. DD-RSH-CAM's share of exact exchange falls from 100% at short range to 12% at long range, which is the inverse of the crystal's electronic permittivity, and is half way between at 0.4 Å.", "As the Fermi level rises through the gap, the defect's charge goes from +2 to 0. (+2/0) lies 0.50 eV above the valence-band top and 0.60 eV below the conduction-band bottom. It takes more than one electron at once (negative U), and there the charge +1 lies at most 0.50 eV higher (as 0 with a free hole). No negative state was found to be stable in the gap (though the crossing (0/−1) lies only 0.38 eV inside the conduction band).", "Counting from the valence-band top, the study from r²SCAN+rVV10's energies, in HSE06's gap of 0.7 eV, has no level in the gap.", "At a charge of +2, its nearest In (at first 2.55 Å away) moves about 0.8 Å outwards, its 2 nearest Ag (at first 2.61 Å away) move about 0.65 Å outwards, and its nearest Cd (at first 2.61 Å away) moves about 0.7 Å outwards. At a charge of 0, one Ag atom nearby moves 1.0 Å towards the site, and then has 3 Se at 2.75 to 3.00 Å, 1 Ag at 2.82 Å, 1 In at 2.90 Å and 1 Cd at 3.05 Å, while one other Ag atom moves 0.9 Å towards the site."]}, "run_times": {"this_property": ["Our DFT code, r²SCAN DFPT permittivity and Born charges with their ground state (6 atoms, 243 k-points, further k-points of its own for the field's response): 3.5 min on 4 vCPUs (Intel Xeon 6975P-C).", "Our DFT code, RPA@r²SCAN dielectric matrix at one q-point with its ground state (6 atoms, 6 k-points, 698 empty bands, 150 eV screening cutoff): 18 s on 16 vCPUs (AMD EPYC).", "Our DFT code, DD-RSH-CAM single point (6 atoms, 135 k-points): 3.2 min on 16 vCPUs (AMD EPYC).", "Our DFT code, DD-RSH-CAM's screened stand-in single point with band energies (6 atoms, 135 k-points, bands at 1 k-point): 2.8 min on 16 vCPUs (AMD EPYC).", "Our DFT code, r²SCAN single point, 2 runs (6 atoms): 9 s (60 k-points) and 12 s (243 k-points) on 4 vCPUs.", "Our DFT code, r²SCAN single point with band energies, 4 runs (6 atoms, 135 k-points): from 10 s (bands at 5 k-points) to 32 s (bands at 205 k-points) on 4 vCPUs, summing to 80 s.", "Our DFT code, HSE06 single point with band energies, 2 runs (6 atoms, 135 k-points): 2.5 min (bands at 1 k-point) and 3.6 min (bands at 5 k-points) on 16 vCPUs (AMD EPYC).", "Our DFT code, HSE06 single point (6 atoms, 135 k-points): 2.6 min on 16 vCPUs (AMD EPYC).", "Our DFT code, r²SCAN DFPT permittivity and Born charges with their ground state (6 atoms, 48 k-points): 3.6 min on 4 vCPUs (AMD EPYC).", "Our DFT code, r²SCAN DFPT Γ-point phonons with their ground state (6 atoms, 48 k-points): 4.3 min on 16 vCPUs (AMD EPYC).", "pydefect, finite-size charge corrections, 23 runs: 2 to 3 s each on 4 vCPUs, summing to 50 s.", "Its runs, timed or not, include those on the perfect crystal, and the semilocal search for the defect's structures."]}}